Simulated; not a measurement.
{"formula": "Pt2FeGa", "space_group": "P4/mmm", "property": "altermagnetism and spin splitting", "method": {"name": "r²SCAN", "program": "our DFT code", "known_error": "Its classing of a given order agreed with a second analysis for all 137 antiferromagnets in our tests, so it is as sure as the calculated order and structure."}, "notes": ["The values leave out spin–orbit coupling.", "The remaining notes are on the crystal's structure and ground state.", "r²SCAN puts the magnetic metals Cr, Fe and Co too low in energy beside many of their compounds, so one that has been made can seem unstable, most of all where that element is among its competing phases.", "r²SCAN can give a metal moments that are too large, or that the real one lacks, and can choose the wrong order."], "values": {"is_altermagnet": false, "largest_spin_moment_within_a_sphere_μB": 3.18}, "structure": {"cell": {"a": 3.937, "c": 3.687}, "sites": [["Pt", "2e", 0, 0.5, 0.5], ["Fe", "1a", 0, 0, 0], ["Ga", "1c", 0.5, 0.5, 0]], "relaxed_in": "r²SCAN", "starting_structure": "a calculated one from the Open Quantum Materials Database"}, "ground_state": {"method": "r²SCAN", "program": "our DFT code", "energy_above_hull_meV_per_atom": 69, "magnetic_order": "antiferromagnetic"}, "repeats": [{"of": "an analysis of altermagnetism", "report": ["VASP calculated it again in r²SCAN, from its magnetic order and with no atom moved. The largest moment in an atom's sphere is 3.18 μB, where it was 3.18.", "Spin symmetry: it isn't an altermagnet, since a translation takes one spin's atoms to the other's, which makes the two spins' bands the same at every k-point. None of the orders that the ground state searched is one.", "VASP made no search of its own for magnetic orders."], "run_times": {"this_calculation": ["VASP, r²SCAN single point (8 atoms, 48 k-points, spin-polarised, light settings): 2.2 min on 4 vCPUs (Intel Xeon).", "VASP, r²SCAN single point (8 atoms, 384 k-points, spin-polarised): 7.2 min on 16 vCPUs (AMD EPYC).", "Together these used 2.1 vCPU-hours."]}}], "notes_on_the_results": {"notes": ["In the calculated order, spins are parallel out to 3.69 Å, and opposed in all of the Fe–Fe pairs at 3.94 Å and in all at 5.39 Å. The real crystal's pattern can be another.", "It isn't an altermagnet, since a translation takes one spin's atoms to the other's, which makes the two spins' bands the same at every k-point. None of the orders that were searched is one."]}}